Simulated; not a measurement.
{"formula": "Sc3ZnN", "space_group": "R-3c", "property": "orbital make-up of the electronic states", "method": {"name": "r²SCAN, with Löwdin's projections of the states", "program": "our DFT code", "known_error": "In our tests on 61 crystals, our DFT code and VASP agreed within 0.05 eV on a centre and 1 point on a share nine times in ten, but another choice of orbitals often changes a share by 10 to 60% of itself, and typically moves a centre by 0.1 eV, or by 0.3 for an early metal's d and 0.7 for a metal's p."}, "notes": ["Our DFT code projects the states on free atoms' orbitals, made orthogonal by Löwdin's method, and our own script averages over energy, so counts and shares are approximate.", "A shell's centre is the mean energy of the middle 80% of its filled states, over all its element's atoms, and its marks are the means around their 10% and 90% points. Its count includes its share of the bonds, so a formally empty shell has one too.", "What a shell has below the lowest energy that is counted, as in the 2s bands of N, O and F, is left out, so its count can be short.", "In our tests against measurement (in arXiv:1505.05245 and arXiv:2007.11150), r²SCAN put the d states of Zn and Cd 1.6 to 3.2 eV too high.", "Energies are from the Fermi level, and states are counted down to −12 eV, or −17 for Zn 3d. A shell may have gaps between its marks, so its centre is a mean and needn't be a level. Weight in a distant band can pull a mark far out, and the centre too.", "Densities of states are of both spins, and are converged to about 5%, except beside narrow peaks and in dips. Those at the Fermi level are averaged over about 0.1 eV, so beside a steep edge they take in its tail.", "The rest of the states lies in shells that aren't named, such as most elements' outer s, or in no orbital, as between the atoms. Most metals' empty p shells aren't projected on, so their neighbours' counts and shares take in part of that weight.", "The d shell of Sc is wide enough to take in part of the neighbours' states, so its weight in the filled states and at the Fermi level can be too high."], "caution": "The crystal's structure or ground state is in some doubt; see the notes after the results.", "values": {"filled_shells": {"Sc 3d": {"electrons_per_atom": 1.9, "centre_eV": -1.9, "lower_mark_eV": -4.9, "upper_mark_eV": -0.4}, "Zn 3d": {"electrons_per_atom": 9.9, "centre_eV": -6.88, "lower_mark_eV": -6.9, "upper_mark_eV": -6.8}, "N 2p": {"electrons_per_atom": 4.3, "centre_eV": -4.3, "lower_mark_eV": -5.4, "upper_mark_eV": -3.4}}, "states_at_the_fermi_level_per_eV_per_atom": 0.094, "mean_states_per_eV_per_atom_in_ranges_from_the_fermi_level": {"−1.5 to 0 eV": 0.61, "−0.3 to 0 eV": 0.16, "0 to 0.3 eV": 0.28, "0 to 1.5 eV": 0.66}, "shares_at_the_fermi_level_percent": {"Sc 3d": 85, "Zn 3d": 1, "N 2p": 1, "the rest": 14}, "states_at_the_fermi_level_per_eV_per_atom_of_its_element": {"Sc 3d": 0.13, "Zn 3d": 0.005, "N 2p": 0.003}}, "structure": {"cell": {"a": 6.18, "c": 15.177}, "sites": [["Sc", "18e", 0.4534, 0, 0.25], ["Zn", "6a", 0, 0, 0.25], ["N", "6b", 0, 0, 0]], "relaxed_in": "r²SCAN", "starting_structure": "a calculated one from the Open Quantum Materials Database"}, "ground_state": {"method": "r²SCAN", "program": "our DFT code", "energy_above_hull_meV_per_atom": 0, "magnetic_order": "none"}, "notes_on_the_results": {"notes": ["Within 1.5 eV of the Fermi level the density of states, per eV and atom and averaged over about 0.1 eV, is highest (1.30) at the upper end of that range. Within 1.5 eV of the Fermi level it is lowest (0.083) at −0.05 eV.", "The remaining notes are on the crystal's structure and ground state.", "The ground state's bands, in r²SCAN, touch or overlap only slightly, and that functional can close a real gap."]}, "run_times": {"this_property": ["Our DFT code, r²SCAN single point with density of states (10 atoms, 7×7×7 k-mesh, 13×13×13 k-mesh for the density of states): 15 s on 16 vCPUs (AMD EPYC)."]}}